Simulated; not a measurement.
{"formula": "K", "space_group": "Im-3m", "property": "sound speeds, the Debye temperature, and rough estimates of the thermal conductivity", "method": {"name": "Christoffel's equation for sound, starting from the crystal as relaxed in revPBE+D3", "program": "dft", "run_in": "revPBE+D3", "by_quantity": ["Debye temperature, longitudinal speed of sound, transverse speed of sound: revPBE+D3, from the elastic constants"], "in_general": "The elastic constants, from strained cells in the ground state's own method, give the speeds and the Debye temperature. Cahill's model gives the conductivity of a glass, and Slack's formula a rough one for the crystal, with no scattering calculated and the anharmonicity guessed from Poisson's ratio. In our test on 51 measured crystals, with r²SCAN's elastic constants, Slack's was typically off by a factor of 2.6, either way. The ground state's own program gives the stresses. Our own scripts fit the elastic constants to them, and apply the published formulas."}, "structure": {"cell": {"a": 5.213}, "sites": [["K", "2a", 0, 0, 0]], "relaxed_in": "revPBE+D3", "starting_structure": "a measured one from the Crystallography Open Database"}, "values": {"longitudinal_sound_speed_of_a_polycrystal_in_km/s": 2.57, "shear_sound_speed_of_a_polycrystal_in_km/s": 1.31, "Debye_mean_of_the_sound_speeds_in_km/s": 1.39, "highest_sound_speed_in_any_direction_in_km/s": 2.98, "lowest_sound_speed_in_any_direction_in_km/s": 0.76, "acoustic_impedance_of_a_polycrystal_in_MRayl": 2.4, "Debye_temperature_from_the_elastic_constants_in_K": 100, "least_lattice_thermal_conductivity_at_300_K_by_Cahill's_model_in_W/(m_K)": 0.17, "lattice_thermal_conductivity_at_300_K_by_Slack's_formula_in_W/(m_K)": null}, "notes_on_the_results": {"notes": ["Sound, from the elastic constants by the DFT code's revPBE+D3: in a polycrystal 2.57 km/s lengthwise and 1.31 in shear, from a bulk modulus of 4.0 GPa, a shear modulus of 1.6 GPa and a density of 0.92 g/cm³. Its acoustic impedance is 2.4 MRayl.", "The three waves' speeds in km/s are 2.26, 1.84 and 1.84 along a. Over all directions they range from 0.76 to 2.98.", "Debye temperature: 100 K, from a mean speed of 1.39 km/s, which is over the single crystal's directions and weights the slowest waves most.", "Cahill's model gives 0.17 W/(m K) at 300 K for the conductivity that its lattice would have as a glass, which is roughly the least that it could have.", "In revPBE+D3 it is a metal, whose electrons carry and scatter heat, so Slack's estimate is left out."]}, "run_times": {"this_calculation": ["revPBE+D3 relaxation in a fixed cell for the elastic constants, 2 runs (1 atom, 18×18×18 k-mesh, 1 step): 5 s each on 4 vCPUs (AMD EPYC)."]}}